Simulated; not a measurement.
{"formula": "La5Au2Si2", "space_group": "Cmce", "property": "electric field gradients and quadrupole couplings", "method": {"name": "r²SCAN", "program": "dft", "known_error": "These runs use's own PAW data, which differ from the ground state's."}, "notes": ["The gradients are for atoms at rest. Vzz is the tensor's principal value of largest size. A coupling is the size of eQVzz/h, for the isotope's tabulated quadrupole moment Q (Stone, IAEA, INDC(NDS)-0833, 2021). A site's number counts its element's sites in the structure's order.", "Spin–orbit coupling is left out, which can move the gradients at and beside Au. In our tests it moved some heavy elements' by next to nothing, and Bi's in Bi₂Se₃ by over half."], "caution": "Some of these results are doubtful; see the notes after them.", "structure": {"cell": {"a": 15.905, "b": 8.036, "c": 8.001}, "sites": [["La", "4a", 0, 0, 0], ["La", "16g", 0.1359, 0.1774, 0.3298], ["Au", "8d", 0.2046, 0, 0], ["Si", "8f", 0, 0.1129, 0.6129]], "relaxed_in": "r²SCAN", "starting_structure": "a calculated one from the Alexandria database"}, "values": {"sites": {"La1": {"Vzz_1e21_V_per_m2": 11.1, "asymmetry": 0.11, "isotope": "139La", "quadrupole_coupling_size_MHz": 55.1, "highest_NQR_line_MHz": 11.8}, "La2": {"Vzz_1e21_V_per_m2": -3.6, "asymmetry": 0.89, "isotope": "139La", "quadrupole_coupling_size_MHz": 17.9, "highest_NQR_line_MHz": 3.52}, "Au": {"Vzz_1e21_V_per_m2": 5.6, "asymmetry": 0.35, "Vzz_axis": "at 87° to its shortest bond (to La)", "isotope": "197Au", "quadrupole_coupling_size_MHz": 74.1, "highest_NQR_line_MHz": 37.8}, "Si": {"Vzz_1e21_V_per_m2": 3.18, "asymmetry": 0.25}}}, "ground_state": {"method": "r²SCAN", "program": "dft", "energy_above_hull_meV_per_atom": 36, "magnetic_order": "none"}, "notes_on_the_results": {"notes": ["By Löwdin's projections in the DFT code, Au's d orbitals hold 9.57 electrons, and dxy + dx²−y² − (dxz + dyz)/2 − dz² is 0.00, with z along the axis of Vzz. These counts move charge from anions to cations, so they compare only between sites with like neighbours, and to about 0.03 electron. A positive imbalance makes Vzz more positive, but uneven p orbitals, which aren't counted, often outweigh it.", "The gradient at Au is less sure than the known error says. Those of linear gold(I) were 11 to 38% too small, and those of square-planar gold(III) up to 1.9 mm/s off, most of all where the measured one is near zero.", "At La1, La2 and Si, a coarser mesh of k-points may change the gradient by up to a quarter, or by 0.04 × 10²¹ V/m² where it is small.", "Where the asymmetry is near 1, Vzz's sign and axis say little."]}, "run_times": {"this_property": ["r²SCAN single point with electric field gradients (18 atoms, 360 k-points): 2.0 min on 4 vCPUs (Intel Xeon).", "r²SCAN single point with electric field gradients on a coarser k-mesh as a check (18 atoms, 200 k-points): 56 s on 4 vCPUs (Intel Xeon).", "r²SCAN single point (18 atoms, 200 k-points): 27 s on 16 vCPUs (AMD EPYC).", "Together these used 19 vCPU-minutes."]}}